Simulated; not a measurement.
{"formula": "LiSnF5", "space_group": "C2/c", "property": "elastic stiffness", "method": {"name": "r²SCAN, from the stresses under strains of about 1% with the atoms relaxed, at 0 K", "program": "dft", "known_error": "In our tests of r²SCAN on semiconductors and insulators without moments, the bulk modulus was typically 6% from the measured one (167 crystals), and the shear modulus 4%, mostly too high (57)."}, "notes": ["The constants are the independent ones, in Voigt's notation, with x along a and y in the plane of a and b.", "The first three moduli are a polycrystal's, as Hill's means of Reuss's and Voigt's bounds, and they give the sound speeds and the Debye temperature. The hydrostatic bulk modulus is a single crystal's, in the limit of zero pressure. The minimum conductivity is Cahill's estimate of what vibrations alone would carry in the same solid fully disordered, at high temperature, and isn't the crystal's.", "An elastically stable crystal can still have unstable vibrations.", "The values leave out spin–orbit coupling.", "The remaining notes are on the crystal's structure and ground state.", "The gap of a halide in r²SCAN is typically 25 to 35% too narrow, by our tests."], "caution": "Some of these results are doubtful; see the notes after them.", "structure": {"cell": {"a": 8.201, "b": 7.079, "c": 7.886, "beta": 119.65}, "sites": [["Li", "4e", 0, 0.4248, 0.25], ["Sn", "4a", 0, 0, 0], ["F", "4e", 0, 0.9208, 0.25], ["F", "8f", 0.0381, 0.2612, 0.453], ["F", "8f", 0.231, 0.4583, 0.8512]], "relaxed_in": "r²SCAN", "starting_structure": "a calculated one from the Alexandria database"}, "values": {"bulk_modulus_GPa": 20.0, "shear_modulus_GPa": 11.1, "young_modulus_GPa": 28.1, "poisson_ratio": 0.27, "elastically_stable": true, "elastic_constants_GPa": {"C11": 50.4, "C12": 14.5, "C13": 28.7, "C22": 12.9, "C23": 9.7, "C33": 83.5, "C44": 8.4, "C55": 30.4, "C66": 7.5, "C15": 0.2, "C25": 4.9, "C35": -26.4, "C46": 4.3}, "density_g_per_cm3": 3.68, "hydrostatic_bulk_modulus_GPa": 12.0, "bulk_modulus_bounds_GPa": [12.0, 28.1], "shear_modulus_bounds_GPa": [6.7, 15.5], "universal_anisotropy_index": 8.0, "bulk_over_shear_modulus": 1.81, "young_moduli_along_x_y_z_GPa": [29.8, 7.2, 40.0], "linear_compressibilities_along_x_y_z_per_TPa": [-5.14, 91.0, -2.02], "longitudinal_sound_speed_km_per_s": 3.07, "transverse_sound_speed_km_per_s": 1.73, "mean_sound_speed_km_per_s": 1.93, "debye_temperature_K": 237, "minimum_lattice_thermal_conductivity_W_per_m_K": 0.62}, "ground_state": {"method": "r²SCAN", "program": "dft", "energy_above_hull_meV_per_atom": 8, "magnetic_order": "none"}, "notes_on_the_results": {"notes": ["The crystal is so anisotropic that its polycrystal's moduli are only a rough guide."]}, "run_times": {"this_property": ["r²SCAN relaxation in a fixed cell for the elastic constants, 6 runs (14 atoms, 96 k-points): from 15 s (5 steps) to 54 s (4 steps) on 4 vCPUs, summing to 3.5 min.", "r²SCAN relaxation in a fixed cell for the elastic constants, 2 runs (14 atoms, 96 k-points): 3 s (6 steps) and 4 s (5 steps) on one H100 GPU.", "r²SCAN relaxation in a fixed cell for the elastic constants (14 atoms, 96 k-points, 5 steps): 14 s on 16 vCPUs (AMD EPYC).", "Together these used 18 vCPU-minutes and 7 s of an H100."]}}